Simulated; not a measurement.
{"formula": "K3CaHg2F9", "space_group": "P-3m1", "property": "relaxed structure and formation energy", "method": {"name": "r²SCAN", "program": "dft", "known_error": "On oxides and halides in our tests, it missed measured formation enthalpies by 0.07 eV per atom and volumes by 1% on average. Its competing phases and elements may have used any of our builds. Put on one zero, their energies agreed within 0.13 meV per atom in nine of ten, but about one magnetic run in fifty ended in another state."}, "notes": ["A learned potential took the relaxation's first steps, and DFT finished it. No distortion of lower symmetry was looked for, except any that an order of spins or orbitals brings, so the crystal may be unstable against one.", "The values with spin–orbit coupling rest on a further run, with no atom moved. All the others leave it out.", "The hull is built from a list of measured and predicted phases of these elements, in the same method. Most of those were relaxed by a learned potential and then loosely by DFT, which in a few left the potential's cell as it was.", "A label such as K1 counts that element's sites, in the structure's order.", "The formation energy is relative to bcc K, fcc Ca, solid Hg and F₂ molecules.", "Our list of phases has no other structure of this formula, so none was compared.", "The gap of a halide in r²SCAN is typically 25 to 35% too narrow, by our tests.", "With spin–orbit coupling a gap in r²SCAN is usually too narrow, so it needn't be nearer the real one than the gap without."], "structure": {"cell": {"a": 6.347, "c": 7.788}, "sites": [["K", "1a", 0, 0, 0], ["K", "2d", "1/3", "2/3", 0.2781], ["Ca", "1b", 0, 0, 0.5], ["Hg", "2d", "1/3", "2/3", 0.8211], ["F", "3e", 0.5, 0, 0], ["F", "6i", 0.1571, 0.8429, 0.6763]], "relaxed_in": "r²SCAN", "before_relaxation": {"source": "a calculated one from the Alexandria database", "space_group": "P-3m1", "cell": {"a": 6.453, "c": 7.908}, "sites": [["K", "1a", 0, 0, 0], ["K", "2d", "1/3", "2/3", 0.2817], ["Ca", "1b", 0, 0, 0.5], ["Hg", "2d", "1/3", "2/3", 0.8207], ["F", "3e", 0.5, 0, 0], ["F", "6i", 0.158, 0.842, 0.6731]]}}, "values": {"formation_energy_eV_per_atom": -2.645, "energy_above_hull_meV_per_atom": 54, "cohesive_energy_eV_per_atom": 3.54, "band_gap_eV": 2.69, "gap_is_direct": true, "least_direct_gap_eV": 2.69, "density_g_per_cm3": 4.46, "volume_Å3_per_atom": 18.11, "magnetic_order": "none", "formation_energy_with_spin_orbit_eV_per_atom": -2.637, "band_gap_with_spin_orbit_eV": 2.56, "least_direct_gap_with_spin_orbit_eV": 2.56, "dimensions_of_bonding": 3, "is_polar": false, "nearest_neighbours_Å": {"Ca–F": 2.21, "Hg–F": 2.24, "K–F": 2.84}, "neighbours": {"K1": "12 F (6 at 3.06 and 6 at 3.17 Å) [KF₁₂ cuboctahedron]", "K2": "9 F (3 at 2.84 and 6 at 3.19 Å) [3 more F at 3.66 Å]", "Ca": "6 F at 2.21 Å [CaF₆ octahedron, angles 85 to 95°]", "Hg": "6 F (3 at 2.24 and 3 at 2.30 Å) [HgF₆ octahedron, angles 87 to 97°]", "F1": "2 Hg at 2.30 Å (180° apart) and 4 K (2 at 2.84 and 2 at 3.17 Å)", "F2": "1 Ca at 2.21 Å, 1 Hg at 2.24 Å and 3 K (1 at 3.06 and 2 at 3.19 Å)"}, "shortest_distances_of_other_pairs_Å": {"K–Hg": 3.56, "K–Ca": 3.89}, "lowest_mixture_of_other_formulas": [{"formula": "K2HgF4", "space_group": "Pbam", "share_of_atoms": 0.467, "formation_energy_eV_per_atom": -2.409, "structure_is_by_analogy": true}, {"formula": "KHgF3", "space_group": "Pmma", "share_of_atoms": 0.333, "formation_energy_eV_per_atom": -2.177, "structure_is_from": "Alexandria"}, {"formula": "CaF2", "space_group": "Fm-3m", "share_of_atoms": 0.2, "formation_energy_eV_per_atom": -4.245, "structure_is_from": "the Materials Project"}], "energy_above_that_mixture_meV_per_atom": 54}, "notes_on_the_results": {"notes": ["Through its 6 F, Ca shares corners with 6 Hg. Through its 6 F, Hg shares corners with 3 Ca and 3 Hg (Hg–F–Hg 180°). That count leaves out K.", "No moments survive from a start with parallel spins.", "The band gap is direct, at Γ. The valence bands are as high at L, to within 0.01 eV."]}, "run_times": {"relaxation_and_ground_state": ["The learned potential PET-MAD, first guess at the structure, which DFT may not use (15 atoms): 11 s on 4 vCPUs (AMD EPYC).", "r²SCAN single point, 3 runs (15 atoms): from 6 s (18 k-points) to 19 s (144 k-points) on 4 vCPUs (Intel Xeon), summing to 38 s.", "r²SCAN relaxation (15 atoms, 36 k-points, 4 steps): 12 s on 4 vCPUs (Intel Xeon).", "r²SCAN single point with band energies, 2 runs (15 atoms, 36 k-points): 16 s (bands at 19 k-points) and 29 s (bands at 51 k-points) on 4 vCPUs (Intel Xeon).", "r²SCAN+SOC single point with band energies, 2 runs (15 atoms, 18 k-points): 7 s (bands at 7 k-points) and 8 s (with a search for the band edges over many further k-points) on 16 vCPUs (Intel Xeon).", "Together these used 11 vCPU-minutes."]}}